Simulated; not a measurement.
{"formula": "Cu2CoMn3(PO4)6", "space_group": "P1", "property": "band gap", "method": {"name": "HSE06, without phonons or spin–orbit coupling", "program": "dft", "known_error": "In our tests on 44 magnetic insulators of 3d metals, HSE06 missed the measured gap, mostly an edge of absorption, by 0.7 eV on average, and was usually too wide."}, "notes": ["The least direct gap is taken within one spin.", "HSE06 can hold up moments and open a false gap in a compound that is really a metal, as many with one d electron or a mixed valence are.", "Coordinates of k are in the reciprocal axes of the conventional cell.", "The remaining notes are on the crystal's structure and ground state.", "r²SCAN binds monovalent Cu in oxides too weakly against divalent Cu and the metal, by about 0.1 eV for each Cu atom in our test against measurement. So it makes Cu₂O unstable against CuO and Cu, though the real one is stable.", "r²SCAN+U can choose the wrong magnetic order, or give one to a crystal that really has none.", "With a U, an order of the d orbitals can distort a crystal far more than it really does."], "caution": "The crystal's structure or ground state is in some doubt; see the notes after the results.", "structure": {"cell": {"a": 8.168, "b": 8.273, "c": 8.439, "alpha": 117.64, "beta": 92.27, "gamma": 118.37}, "sites": [["Cu", "1a", 0, 0, 0], ["Cu", "1a", 0.4921, 0.9881, 0.4851], ["Co", "1a", 0.135, 0.7073, 0.8462], ["Mn", "1a", 0.3595, 0.2864, 0.6419], ["Mn", "1a", 0.636, 0.7094, 0.3473], ["Mn", "1a", 0.8555, 0.2807, 0.1349], ["P", "1a", 0.0349, 0.7791, 0.2393], ["P", "1a", 0.2475, 0.5076, 0.4556], ["P", "1a", 0.4476, 0.2166, 0.964], ["P", "1a", 0.5504, 0.7904, 0.0316], ["P", "1a", 0.7433, 0.4782, 0.5212], ["P", "1a", 0.9485, 0.1978, 0.7397], ["O", "1a", 0.0426, 0.8214, 0.0788], ["O", "1a", 0.0879, 0.3331, 0.2556], ["O", "1a", 0.1099, 0.1687, 0.6838], ["O", "1a", 0.1937, 0.6382, 0.6092], ["O", "1a", 0.2355, 0.941, 0.3995], ["O", "1a", 0.2438, 0.0373, 0.9419], ["O", "1a", 0.3048, 0.3753, 0.4914], ["O", "1a", 0.382, 0.813, 0.9921], ["O", "1a", 0.414, 0.6836, 0.4285], ["O", "1a", 0.4458, 0.1928, 0.7717], ["O", "1a", 0.4874, 0.4368, 0.1202], ["O", "1a", 0.5311, 0.5882, 0.8777], ["O", "1a", 0.5623, 0.8182, 0.2272], ["O", "1a", 0.5796, 0.2923, 0.5358], ["O", "1a", 0.6062, 0.1806, 0.0062], ["O", "1a", 0.6691, 0.5968, 0.4792], ["O", "1a", 0.7456, 0.0132, 0.5716], ["O", "1a", 0.7566, 0.9846, 0.0645], ["O", "1a", 0.8112, 0.3645, 0.3652], ["O", "1a", 0.8788, 0.8105, 0.3162], ["O", "1a", 0.9042, 0.6586, 0.7153], ["O", "1a", 0.9296, 0.1624, 0.9078], ["O", "1a", 0.9787, 0.4125, 0.7943], ["O", "1a", 0.9829, 0.5468, 0.1598]], "relaxed_in": "r²SCAN+U (U = 2.3 eV on Co and 1.7 eV on Mn)", "starting_structure": "a calculated one from the Alexandria database"}, "values": {"band_gap_eV": 2.15, "gap_type": "indirect", "valence_top_at": "zone-boundary point k = (0, 0, 0.5)", "conduction_bottom_at": "zone-boundary point k = (0, 0.5, 0)", "least_direct_gap_eV": 2.2, "least_direct_gap_at": "zone-boundary point k = (0, 0.5, 0)", "sizes_of_the_largest_moments_within_atomic_spheres_μB": {"Mn": 3.27, "Co": 3.11, "Cu": 0.81, "O": 0.11}}, "ground_state": {"method": "r²SCAN+U", "program": "dft", "energy_above_hull_meV_per_atom": 57, "band_gap_eV": 0.55, "magnetic_order": "ferrimagnetic", "kind_of_order_is_decided_in_this_method": false}, "notes_on_the_results": {"notes": ["Both edges belong to the minority spin.", "The remaining notes are on the crystal's structure and ground state.", "The crystal's relaxation began in space group R3 with 36 atoms in the primitive cell, and didn't keep that symmetry."]}, "run_times": {"this_property": ["HSE06 single point with band energies (36 atoms, 3×3×3 k-mesh, bands at 10 k-points, spin-polarised): 5.3 min on 16 vCPUs (AMD EPYC)."]}}